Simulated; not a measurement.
{"formula": "Ga7AlAs8", "space_group": "F-43m", "property": "a dopant's or impurity's charge states, levels and formation energy", "of": {"defect": "interstitial F"}, "series": ["Guests between the atoms in Ga7AlAs8 (F-43m)", "F between the atoms in different crystals"], "results": {"r²SCAN": {"method": {"name": "r²SCAN supercell at one k-point, searched from several starting structures in PBEsol, corrected for its size, and set against HSE06's band edges, with the energies of the states that are stable or nearly so from a larger supercell of 128 atoms at four k-points", "program": "VASP 6.6.1 for the supercells and the alignment of the band edges, and our DFT code for the host's permittivities, gap in HSE06 and competing phases, with our own scripts for the search, the relaxations and the size correction", "known_error": "As it's run here, against 10 measured levels of interstitials (all in Si or Ge), this method was 0.08 eV off on average, or 7% of the gap (18% at worst), where guessing mid-gap is 27% off. Any that it didn't find in the gap (2) count as at its edge. That passed our mark. The tests of the method as it's run here weren't blind: the calculation, and our rules for which values count, were refined after results on those cases had been seen, though nothing was fitted to them. Formation energies were checked only for 8 interstitial 3d metals in Si, and were 0.43 eV (16%) from measured ones on average, and mostly too low.", "formation_energies": "They are VASP's, all raised by 0.04 eV, which is our DFT code's difference from it on single points at a charge of −1, each with its own elements. That is because VASP's PAW files here are lighter."}, "values": {"host_band_gap_in_HSE06_eV": 1.48, "stable_charges": [1, -1], "further_charges_may_be_stable": true, "transition_levels": [{"charges": "+1/-1", "above_valence_band_eV": 0.09, "below_conduction_band_eV": 1.4}], "formation_energy_with_fermi_level_at_valence_band_top_eV": {"+1": 2.53, "-1": 2.7}, "formation_energy_with_fermi_level_in_mid_gap_eV": 1.96, "growth_for_these_energies": {"favours_the_defect": "most", "chemical_potentials_from_elements_at_0_K_eV": {"F": -4.75}, "in_equilibrium_with": ["elemental As", "solid AlAs from the Materials Project", "solid AlF₃ from the Materials Project"]}}, "bader_charges": {"method": "Bader's partition of r²SCAN's density in our DFT code, on VASP's structures and spins, in units of e. They are usually much smaller than formal charges.", "by_the_cell's_charge": {"+1": {"guest": -0.86, "nearest_neighbours": [{"element": "Al", "count": 1, "mean_charge": 2.23, "in_the_perfect_crystal": 2.1}, {"element": "As", "count": 1, "mean_charge": -0.07, "in_the_perfect_crystal": -1.1}]}, "−1": {"guest": -0.93, "nearest_neighbours": [{"element": "Al", "count": 1, "mean_charge": 2.23, "in_the_perfect_crystal": 2.1}]}}}, "second_code": {"method": "Our DFT code repeated the stable states in r²SCAN as single points on VASP's structures and spins, with its own PAW files and its own energies of the elements. It then searched each for a lower electronic state, with the spin free and the atoms held. The structures, the band edges, any change in a larger supercell and any hydrogen-like estimate are taken from the first calculation, so those aren't checked.", "levels_above_valence_band": {"(+1/−1)": {"VASP_eV": 0.09, "dft_eV": 0.09, "difference_as_percent_of_the_gap": 0.3}}, "formation_energy_from_the_elements_in_mid_gap": {"VASP_eV": -2.83, "dft_eV": -2.79, "difference_as_percent": 1.3}, "search_by_charge": {"+1": "It found no state more than 0.05 eV lower.", "−1": "It found no state more than 0.05 eV lower."}}}, "HSE06": {"method": {"name": "HSE06 supercell at one k-point, with the atoms relaxed from where r²SCAN left them after a search in PBEsol, and corrected for its size, with r²SCAN's changes of energy in a larger supercell of 128 atoms at four k-points", "program": "Our DFT code, after the semilocal runs in VASP 6.6.1, with our own scripts for the search, the relaxations and the size correction", "known_error": "As it's run here, against 9 measured levels of interstitials (all in Si or Ge), this method was 0.13 eV off on average, or 12% of the gap (28% at worst), where guessing mid-gap is 26% off. Any that it didn't find in the gap (2) count as at its edge. That missed our pass mark, since it lacked over a fifth of the levels. It gave no value for 1 more. The tests of the method as it's run here weren't blind: the calculation, and our rules for which values count, were refined after results on those cases had been seen, though nothing was fitted to them."}, "values": {"host_band_gap_eV": 1.48, "stable_charges": [1, -1], "transition_levels": [{"charges": "+1/-1", "above_valence_band_eV": 0.17, "below_conduction_band_eV": 1.32}]}}, "DD-RSH-CAM": {"method": {"name": "DD-RSH-CAM supercell at one k-point, with the atoms relaxed from where r²SCAN left them after a search in PBEsol, and corrected for its size, with r²SCAN's changes of energy in a larger supercell of 128 atoms at four k-points", "program": "Our DFT code, after the semilocal runs in VASP 6.6.1, with our own scripts for the search, the relaxations and the size correction", "known_error": "As it's run here, against 9 measured levels of interstitials (all in Si or Ge), this method was 0.23 eV off on average, or 20% of the gap (54% at worst), and mostly too high, where guessing mid-gap is 26% off. Any that it didn't find in the gap (2) count as at its edge. That missed our pass mark, since it lacked over a fifth of the levels. It gave no value for 1 more. The tests of the method as it's run here weren't blind: the calculation, and our rules for which values count, were refined after results on those cases had been seen, though nothing was fitted to them."}, "values": {"host_band_gap_eV": 1.71, "stable_charges": [1, -1], "transition_levels": [{"charges": "+1/-1", "above_valence_band_eV": 0.19, "below_conduction_band_eV": 1.52}]}}}, "agreement": "The functionals r²SCAN, HSE06 and DD-RSH-CAM agree that this defect can turn positive (a donor level) or negative (an acceptor level), and that it is stable at a charge of +1 and −1. A level counts here however deep it is, and needn't dope the crystal. Further charges may be stable in r²SCAN. The one level that can be compared is (+1/−1): r²SCAN, HSE06 and DD-RSH-CAM put it 6%, 11% and 11% of the way up their gaps, and differ by 5% of the gap. These results aren't independent: the hybrids start from r²SCAN's structures and spins, or from each other's, and try no other charge, and r²SCAN takes HSE06's band edges.", "formation_energy_from_the_elements_in_mid_gap": {"about": "The guest comes from its element at 0 K, and any atom that it replaces returns to its own, so no compound limits their chemical potentials. The Fermi level is in the middle of HSE06's gap, and each method has its own lowest charge there. The elements have r²SCAN's structures and magnetic orders in each method, but for weak moments and moves worth under 0.05 eV, and any change that r²SCAN found in a larger supercell is added in each. Unless it's noted otherwise, the r²SCAN and rev-vdW-DF2 values are VASP's, shifted by our DFT code's difference from it on single points in r²SCAN. The HSE06 value comes from the same code and supercells as its levels, with no dispersion forces. The rev-vdW-DF2 value comes from single points in VASP on r²SCAN's structures and spins, at each charge within 0.5 eV of the lowest in r²SCAN. HSE06's and rev-vdW-DF2's formation energies haven't been checked against measurements.", "r²SCAN": {"program": "VASP, shifted towards our DFT code", "charge": -1, "energy_eV": -2.79}, "HSE06": {"program": "our DFT code", "charge": -1, "energy_eV": -2.5, "by_charge_with_fermi_level_at_valence_band_top_eV": {"+1": -2.1, "−1": -1.76}}, "rev-vdW-DF2": {"program": "VASP, shifted towards our DFT code", "charge": -1, "energy_eV": -2.77}, "agreement": {"on_the_sign": "they agree", "spread_eV": 0.29, "spread_as_percent_of_the_mean_size": 11}}, "explaining_quantities": {"about": "These are for the first supercell, and the charges that came out stable, except those whose energy is only an estimate. Each functional relaxes from the last one's structure, and stops once it's predicted to gain under 8 meV more (16 in r²SCAN, after its first step), so distances may be a few hundredths of an Å off its own minimum, or still the last one's. One k-point can split bonds that should be equal, by as much as 6% for a soft centre in a narrow gap, and so a splitting of that size doesn't show a real distortion. A guest's move off its site may be false too. Orbitals are Kohn–Sham ones at the supercell's one k-point, which misses the band edges, and count from that functional's own valence-band top with no correction for the cell's charge, so they aren't transition levels. The nearest atoms needn't all be bonded.", "host_band_edges_on_r²SCAN's_structure_with_the_mean_potentials_aligned": {"r²SCAN": {"valence_band_top_eV": 0.0, "conduction_band_bottom_eV": 1.06}, "HSE06": {"valence_band_top_eV": -0.17, "conduction_band_bottom_eV": 1.31}}, "host_static_permittivity_in_r²SCAN_principal_values": [13.1, 13.1, 13.1], "r²SCAN": {"moments_and_shares": "within VASP's atomic spheres", "by_charge": {"+1": {"nearest_atoms_Å": {"Al": [1.76], "As": [1.98, 3.01], "Ga": [2.97]}, "largest_move_of_a_host_atom_Å": 0.69, "the_cell's_moment_μB": 0, "highest_filled_orbital": {"eV": -0.28, "percent_on_the_guest": 0}, "lowest_empty_orbital": {"eV": 1.11, "percent_on_the_guest": 11}}, "-1": {"nearest_atoms_Å": {"Al": [1.82], "Ga": [2.52, 2.52, 2.52]}, "largest_move_of_a_host_atom_Å": 0.38, "the_cell's_moment_μB": 0, "highest_filled_orbital": {"eV": -0.15, "percent_on_the_guest": 0}, "lowest_empty_orbital": {"eV": 1.61, "percent_on_the_guest": 0}}}}, "HSE06": {"moments_and_shares": "Hirshfeld's and Voronoi's, in our DFT code", "by_charge": {"+1": {"nearest_atoms_Å": {"Al": [1.76], "As": [1.96, 3.02], "Ga": [2.99]}, "largest_move_of_a_host_atom_Å": 0.69, "the_cell's_moment_μB": 0, "highest_filled_orbital": {"eV": -0.31, "percent_on_the_guest": 0}, "lowest_empty_orbital": {"eV": 1.6, "percent_on_the_guest": 10}}, "-1": {"nearest_atoms_Å": {"Al": [1.81], "Ga": [2.52, 2.53, 2.53]}, "largest_move_of_a_host_atom_Å": 0.39, "the_cell's_moment_μB": 0, "highest_filled_orbital": {"eV": -0.18, "percent_on_the_guest": 0}, "lowest_empty_orbital": {"eV": 2.03, "percent_on_the_guest": 0}}}}, "DD-RSH-CAM": {"moments_and_shares": "Hirshfeld's and Voronoi's, in our DFT code", "by_charge": {"+1": {"nearest_atoms_Å": {"Al": [1.74], "As": [1.93, 3.03], "Ga": [3.0]}, "largest_move_of_a_host_atom_Å": 0.68, "the_cell's_moment_μB": 0, "highest_filled_orbital": {"eV": -0.31, "percent_on_the_guest": 0}, "lowest_empty_orbital": {"eV": 1.69, "percent_on_the_guest": 9}}, "-1": {"nearest_atoms_Å": {"Al": [1.81], "Ga": [2.52, 2.52, 2.52]}, "largest_move_of_a_host_atom_Å": 0.4, "the_cell's_moment_μB": 0, "highest_filled_orbital": {"eV": -0.18, "percent_on_the_guest": 0}, "lowest_empty_orbital": {"eV": 2.15, "percent_on_the_guest": 0}}}}}, "structure": {"host": {"relaxed_in": "r²SCAN", "relaxed_by": "our DFT code", "cell": {"a": 11.34}, "sites": [["Ga", "4a", 0, 0, 0], ["Ga", "24g", 0.0002, 0.25, 0.25], ["Al", "4b", 0.5, 0.5, 0.5], ["As", "16e", 0.3751, 0.3751, 0.3751], ["As", "16e", 0.875, 0.875, 0.875]], "starting_structure": "an ordered model of a disordered alloy, made by putting other elements into a structure from the Materials Project or the Crystallography Open Database and relaxing it with the learned potential PET-OMat"}, "defect_in_r²SCAN": {"supercell_vectors_Å": [[0.0, 11.34, 0.0], [-11.34, 0.0, 0.0], [0.0, 0.0, 11.34]], "the_16_nearest_atoms_from_the_guest_by_charge_Å": {"+1": [["Al", 1.06, 1.27, 0.63], ["As", -1.03, -0.75, -1.51], ["Ga", -2.22, -1.95, 0.3], ["As", 2.35, -0.36, 1.85], ["As", -0.62, 2.54, 1.8], ["Ga", 0.83, -1.88, -2.65], ["As", 2.22, 2.46, -1.1], ["Ga", -2.11, 1.15, -2.61], ["As", -0.63, -3.19, 1.7], ["Ga", 0.8, -1.77, 3.14], ["As", -3.45, -0.37, 1.71], ["Ga", -2.02, 1.04, 3.14], ["As", 2.2, -3.19, -1.09], ["Ga", 3.64, -1.77, 0.32], ["As", -3.46, 2.48, -1.09], ["Ga", -2.03, 3.9, 0.32]], "-1": [["Al", 1.05, 1.05, -1.05], ["Ga", -1.52, -1.52, -1.31], ["Ga", 1.3, -1.53, 1.52], ["Ga", -1.52, 1.31, 1.53], ["As", -0.15, 2.83, 0.15], ["As", -0.15, -0.16, -2.83], ["As", 2.83, -0.16, 0.16], ["As", -2.98, -0.13, 0.13], ["As", -0.14, -0.14, 2.98], ["As", -0.14, -2.99, 0.13], ["As", 2.57, 2.57, -2.57], ["Ga", 1.28, 4.16, 1.57], ["Ga", -1.57, 4.16, -1.29], ["Ga", -1.57, 1.28, -4.17], ["Ga", 4.17, 1.28, 1.57], ["Ga", 4.17, -1.57, -1.29]]}}}, "notes": {"on all the methods": ["Charges from +1 to −1 were calculated, in a supercell of 64 atoms whose images lie 11.3 Å apart. There, at one mean-value k-point, away from Γ, VASP relaxed 83 defect structures with PBEsol, and then, with r²SCAN, the best at each charge that the defect held. A relaxation stops, often at its first step in the second functional, once it is predicted to gain under 4 meV more in the first or 8 meV in the second (16 after its first step), and that gain is counted. One that runs out of steps may have up to 50 meV left. The size correction (after Kumagai and Oba) uses a static permittivity of 13.1. Of the structures in PBEsol, 48 began from random places, at charges of +1 and −1, and three of these came to no usable end. An earlier best structure at each such charge was also relaxed further in PBEsol, towards a tolerance of 0.2 meV. Where PBEsol left other forms near the best there, the lowest few were relaxed in r²SCAN too. Last, six in PBEsol began from the best structure of a nearby charge. That stage, with its finds carried to nearby charges, lowered the first supercell's own state by 0.06 eV at −1. Since the first supercell's size can decide between close structures, three more of them, at a charge of +1, were relaxed in r²SCAN in a larger one too. No clearly lower state came of that.", "Only its likeliest places and some random ones were calculated, so a lower one may have been missed.", "A guest that takes a host atom's site, and leaves that atom between the others, can count as this defect too, but the search often misses such forms. The values aren't compared with those of the two as separate defects, which may cost less.", "Only the nearest neighbours are listed, so longer bonds may be left out.", "Every value leaves out spin–orbit coupling, which in r²SCAN narrows the host's gap by 0.10 eV (10%).", "The host was relaxed with its symmetry kept. On a coarser k-mesh that both codes took, VASP's gap with the supercell's PAW files differs from our DFT code's in HSE06 by −0.015 eV (−1.0%), and in DD-RSH-CAM by −0.066 eV (−3.8%). The conduction-band bottom is set by our DFT code's gap, so depths below it from VASP's cells would change by as much against VASP's own.", "DD-RSH-CAM's share of exact exchange comes from the electronic permittivity in r²SCAN, and wasn't made self-consistent. Fitted to the screening in the random-phase approximation on r²SCAN's bands, its inverse range is 1.20 Å⁻¹.", "The search can still miss a lower structure. In 91 settled defects of a random sample, twelve further random starting structures at each charge that they held lowered the least energy at some Fermi level by over 0.1 eV in 11, in r²SCAN's first supercell. The median of those falls was 0.4 eV (17% of the gap), and the largest 1.9 eV. Counting unstable charges too, 27 of 424 states fell by over 0.1 eV. This record's search had one more round than was tested there, and how often that still misses a structure wasn't measured.", "At a charge of −1, the search's last stage replaced its earlier state, for a gain of under 0.5 eV. That earlier state could still be the lower in a larger supercell or a hybrid.", "To scale any error here, 0.1 eV is 6.7% of this crystal's gap in HSE06. The tests and other runs of ours that the methods' notes cite mostly used earlier builds of the programs."], "on r²SCAN": ["Aligned by the mean electrostatic potential, HSE06's valence-band top lies 0.17 eV below r²SCAN's, and its conduction-band bottom 0.25 eV above r²SCAN's, whose gap is 1.06 eV with the supercell's settings. Unless it is said below, a deep level stays put while those edges move, so its depth changes by that edge's shift.", "With r²SCAN, VASP also relaxed the states that are stable or nearly so in a larger supercell, of 128 atoms whose images lie 16.0 Å apart, and corrected them likewise. That changed their energies by +0.12 eV at +1, +0.05 eV at 0 and +0.05 eV at −1. In that cell they and the perfect crystal were last relaxed with four k-points in place of one, which by itself changed their energies by up to 0.10 eV. The results include those changes, while the structures are the first cell's. Any other charge takes the change of the nearest one that was repeated. Counting from the valence-band top, the first cell alone gave (+1/−1) at 0.12 eV.", "The level (+1/−1) takes more than one electron at once, but there the charge 0 lies 0.05 eV higher by a hydrogen-like estimate, so near that a negative U isn't shown.", "At a charge of −1, it has 1 Al at 1.82 Å. At a charge of +1, it has 1 Al at 1.76 Å and 1 As at 1.98 Å.", "These energies put the crystal 2 meV per atom above its competing phases of other formulas, which is within the functional's error, so it is taken as level with them, which narrows the chemical potentials' range or fixes them. From its element at 0 K, whatever else that would form, it costs 4.75 eV less.", "F₂ is taken as no richer than at 1000 K and 1 bar, and all else is at 0 K.", "The level (+1/−1) lies so near the valence-band top that the charge +1 may not be stable.", "The chemical potentials rest on energies at 0 K in r²SCAN, by our DFT code, of the elements, the host and any competing phases, each relaxed within its symmetry and searched for lower magnetic states in small cells. Those phases were picked from lists of known and predicted crystals by earlier calculations and learned potentials' estimates, so one may have been missed. Unmeasured cells that seem to be only the host with a little of the guest weren't counted."], "on HSE06": ["Our DFT code then relaxed the perfect cell and three of the defect's structures in HSE06, on the same lattice. The perfect cell's atoms hardly moved. The valence-band top and the gap of 1.48 eV are HSE06's by our DFT code for the crystal's own cell, whose atoms were relaxed likewise, but on a k-mesh and with its symmetry kept. That hardly changed the gap.", "At each structure's end our DFT code searched for a lower electronic state, with the net spin free. The atoms were held in that search, so it can miss a state that is lower only once they have moved. For the states that count it found none more than 0.03 eV lower.", "With r²SCAN, VASP also relaxed the states that are stable or nearly so in a larger supercell, of 128 atoms whose images lie 16.0 Å apart, and corrected them likewise. That changed their energies by +0.12 eV at +1, +0.05 eV at 0 and +0.05 eV at −1. In that cell they and the perfect crystal were last relaxed with four k-points in place of one, which by itself changed their energies by up to 0.10 eV. HSE06 wasn't run in that cell, and its energies at those charges are given the same changes. Any other charge takes the change of the nearest one that was repeated.", "As the Fermi level rises through the gap, the defect's charge goes from +1 to −1. (+1/−1) lies 0.17 eV above the valence-band top and 1.32 eV below the conduction-band bottom. It takes more than one electron at once (negative U), and there the charge 0 lies 0.13 eV higher by a hydrogen-like estimate.", "Counting from the valence-band top, the study from r²SCAN's energies, in the same gap, has (+1/−1) at 0.09 eV.", "At a charge of −1, it has 1 Al at 1.81 Å. At a charge of +1, it has 1 Al at 1.76 Å and 1 As at 1.96 Å.", "The defect's own relaxation in HSE06 gained 0.01 eV at +1, 0.01 eV at 0 and 0.01 eV at −1."], "on DD-RSH-CAM": ["Our DFT code then relaxed the perfect cell and three of the defect's structures in DD-RSH-CAM, on the same lattice. The perfect cell's atoms moved by up to 0.01 Å, which gained 0.00 eV, and the defect's structures were given the same moves beforehand. The valence-band top and the gap of 1.71 eV are DD-RSH-CAM's by our DFT code for the crystal's own cell, whose atoms were relaxed likewise, but on a k-mesh and with its symmetry kept. That hardly changed the gap. DD-RSH-CAM's share of exact exchange falls from 100% at short range to 9% at long range, which is the inverse of the crystal's electronic permittivity, and is half way between at 0.4 Å.", "At each structure's end our DFT code searched for a lower electronic state, with the net spin free. The atoms were held in that search, so it can miss a state that is lower only once they have moved. For the states that count it found none more than 0.03 eV lower.", "With r²SCAN, VASP also relaxed the states that are stable or nearly so in a larger supercell, of 128 atoms whose images lie 16.0 Å apart, and corrected them likewise. That changed their energies by +0.12 eV at +1, +0.05 eV at 0 and +0.05 eV at −1. In that cell they and the perfect crystal were last relaxed with four k-points in place of one, which by itself changed their energies by up to 0.10 eV. DD-RSH-CAM wasn't run in that cell, and its energies at those charges are given the same changes. Any other charge takes the change of the nearest one that was repeated.", "As the Fermi level rises through the gap, the defect's charge goes from +1 to −1. (+1/−1) lies 0.19 eV above the valence-band top and 1.52 eV below the conduction-band bottom. It takes more than one electron at once (negative U), and there the charge 0 lies 0.15 eV higher by a hydrogen-like estimate.", "Counting from the valence-band top, the study from r²SCAN's energies, in HSE06's gap of 1.5 eV, has (+1/−1) at 0.09 eV. That puts (+1/−1) 1.40 eV below HSE06's conduction-band bottom.", "At a charge of −1, it has 1 Al at 1.81 Å. At a charge of +1, it has 1 Al at 1.74 Å and 1 As at 1.93 Å.", "The defect's own relaxation in DD-RSH-CAM gained 0.04 eV at +1, 0.04 eV at 0 and 0.02 eV at −1."]}, "run_times": ["HSE06 single point, with a search for lower states, in our DFT code (64 atoms): 733 s on 8 vCPUs (Intel Xeon).", "HSE06 relaxation, with a search for lower states, in our DFT code, 4 runs (64 to 65 atoms): 575 to 1,852 s each on 8 vCPUs (AMD EPYC, Intel Xeon).", "HSE06 band edges of the host in our DFT code, 2 runs (16 atoms): 36 to 78 s each on 16 vCPUs (AMD EPYC, Intel Xeon).", "HSE06 relaxation of the host's own cell in our DFT code (16 atoms): 37 s on 16 vCPUs (Intel Xeon).", "DD-RSH-CAM single point, with a search for lower states, in our DFT code (64 atoms): 1,677 s on 8 vCPUs (Intel Xeon).", "DD-RSH-CAM relaxation, with a search for lower states, in our DFT code, 4 runs (64 to 65 atoms): 962 to 2,077 s each on 8 vCPUs (AMD EPYC, Intel Xeon).", "DD-RSH-CAM band edges of the host in our DFT code, 2 runs (16 atoms): 55 to 61 s each on 16 vCPUs (AMD EPYC).", "DD-RSH-CAM relaxation of the host's own cell in our DFT code (16 atoms): 61 s on 8 vCPUs (AMD EPYC).", "HSE06 single point of a reference in our DFT code (2 atoms): 5 s on 8 vCPUs (AMD EPYC).", "r²SCAN single point, with a search for lower states, in our DFT code, 3 runs (64 to 65 atoms): 110 to 271 s each on 8 vCPUs (AMD EPYC, Intel Xeon).", "r²SCAN single point of a reference in our DFT code (2 atoms): 5 s on 8 vCPUs (AMD EPYC)."]}